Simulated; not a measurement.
{"formula": "Ba5OS4", "space_group": "I4", "property": "Pockels effect", "method": {"name": "r²SCAN perturbation theory for χ⁽²⁾, the Raman tensors and the Born charges, and r²SCAN+rVV10 finite displacements for the vibrations at Γ, in a clamped cell at 0 K and at low optical frequency", "program": "The DFT code, with our own scripts for combining those by Veithen, Gonze and Ghosez's formula", "known_error": "In our tests on ten bulk crystals with gaps over 1.5 eV in r²SCAN, a main entry was typically 16% from the measured one and 0.6 to 1.3 times it, but three or four times off against films of AlN and GaN, and other entries were rougher."}, "notes": ["r is in Voigt's notation, with x, y and z along a, b and c. Symmetry gives the entries that aren't listed, and all change sign in the inverted crystal.", "Each largest value is over all polarisations of the light and directions of the field. The field's sense, which isn't given, is the one that makes r positive, and its parts' signs follow that.", "A field E changes the refractive index n by −n³rE/2.", "The remaining notes are on the crystal's structure and ground state.", "The gap in r²SCAN+rVV10 is typically 20 to 30% too narrow, by our tests."], "values": {"largest_r_pm_per_V": 3.78, "largest_n3r_pm_per_V": 34.6, "largest_n3r_over_the_permittivity_along_the_field_pm_per_V": 1.62, "of_the_largest_r": {"light_polarised": "at θ = 43° from z, at any φ", "field": "at θ = 80° from z and at the light's φ minus 178°", "electrons_part_pm_per_V": 0.22, "ions_part_pm_per_V": 3.56, "clamped_permittivity_along_the_field": 23.9, "vibrations_that_give_most": [{"frequency_cm-1": 65, "part_pm_per_V": 2.33, "kinetic_energy": "79% on Ba and 14% on O"}, {"frequency_cm-1": 146, "part_pm_per_V": 0.49, "kinetic_energy": "55% on S, 25% on Ba and 20% on O"}, {"frequency_cm-1": 180, "part_pm_per_V": 0.44, "kinetic_energy": "43% on O, 42% on S and 16% on Ba"}]}, "of_the_largest_n3r_over_the_permittivity": {"light_polarised": "at θ = 31° from z, at any φ", "field": "at θ = 36° from z and at the light's φ minus 178°", "refractive_index": 2.093, "r_pm_per_V": 2.92, "electrons_part_pm_per_V": 0.79, "ions_part_pm_per_V": 2.13, "clamped_permittivity_along_the_field": 16.6, "vibrations_that_give_most": [{"frequency_cm-1": 65, "part_pm_per_V": 1.22, "kinetic_energy": "79% on Ba and 14% on O"}]}, "r_pm_per_V": {"r51": 3.73, "r33": -1.99, "r13": 0.84, "r41": -0.11}, "electrons_parts_pm_per_V": {"r51": 0.11, "r33": -1.27, "r13": 0.11, "r41": 0.0}, "ions_parts_pm_per_V": {"r51": 3.62, "r33": -0.72, "r13": 0.73, "r41": -0.11}, "refractive_indices_for_light_polarised": {"across c": 2.088, "along c": 2.094}}, "structure": {"cell": {"a": 9.801, "c": 6.342}, "sites": [["Ba", "2a", 0, 0, 0], ["Ba", "8c", 0.0901, 0.2789, 0.4544], ["O", "2a", 0, 0, 0.4013], ["S", "8c", 0.0945, 0.3002, 0.9507]], "relaxed_in": "r²SCAN+rVV10", "starting_structure": "a calculated one from the Alexandria database"}, "ground_state": {"method": "r²SCAN+rVV10", "program": "dft", "energy_above_hull_meV_per_atom": 62, "magnetic_order": "none"}, "notes_on_the_results": {"notes": ["The electrons' response keeps r²SCAN's own gap, which is about 2.6 eV on its k-mesh, though a mesh can miss the band edges. The cell is clamped, as above its acoustic resonances, so the part that a piezoelectric strain adds is left out.", "The product n³r is largest for about the same light and field as r."]}, "run_times": {"this_property": ["r²SCAN DFPT Raman tensors and χ⁽²⁾ with their ground state (10 atoms, 4×4×4 k-mesh, further k-points of its own for the field's response): 1.9 min on 16 vCPUs (Intel Xeon).", "r²SCAN+rVV10 finite-difference Γ-point phonons with their ground state (10 atoms, 45 k-points): 44 s on 16 vCPUs (AMD EPYC).", "r²SCAN DFPT permittivity and Born charges with their ground state (10 atoms, 45 k-points, further k-points of its own for the field's response): 23 s on 4 vCPUs (Intel Xeon 6975P-C).", "Together these used 43 vCPU-minutes."]}}